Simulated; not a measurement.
{"formula": "Ti8CoPd3", "space_group": "P4/mmm", "property": "magnetic ground state among collinear orders", "method": {"name": "r²SCAN", "program": "dft", "known_error": "On metals of V to Ni other than oxides and halides in our tests, it told rightly whether a magnet has a net moment or is an antiferromagnet in 82 of 96, made strong magnets' net moments 14% too large on average, and gave moments to 13 of 22 that have no magnetic order. Its competing phases and elements may have used any of our builds. Put on one zero, their energies agreed within 0.13 meV per atom in nine of ten, but about one magnetic run in fifty ended in another state."}, "notes": ["The moments are spins alone, and a site's is that within a sphere whose radius is about 0.4 of its atom's shortest bond.", "A label such as Ti3 counts that element's sites, in the structure's order.", "r²SCAN puts the magnetic metals Cr, Fe and Co too low in energy beside many of their compounds, so one that has been made can seem unstable, most of all where that element is among its competing phases.", "Plain r²SCAN's moments in the antiferromagnetic metals that we tested were about right where the measured ones are large, but 1 to 2 μB too high where those are about 2 μB or less. Plain r²SCAN also gives moments, small or large, to many metals that have no magnetic order."], "caution": "Some of these results are doubtful; see the notes after them.", "structure": {"cell": {"a": 3.064, "c": 19.895}, "sites": [["Ti", "2g", 0, 0, 0.1621], ["Ti", "2g", 0, 0, 0.3291], ["Ti", "2h", 0.5, 0.5, 0.0738], ["Ti", "2h", 0.5, 0.5, 0.4165], ["Co", "1a", 0, 0, 0], ["Pd", "1b", 0, 0, 0.5], ["Pd", "2h", 0.5, 0.5, 0.2459]], "relaxed_in": "r²SCAN", "starting_structure": "a guess, made by putting other elements into another crystal's structure, and relaxing or resizing it with learned potentials"}, "values": {"magnetic_order": "antiferromagnetic", "kind_of_order_is_decided_in_this_method": false, "net_moment_μB_per_formula_unit": 0.0, "site_moments_μB": {"Ti3": [0.19, -0.19], "Co": [1.31, -1.31]}, "list_of_orders": [{"order": "parallel spins", "energy_meV_per_magnetic_atom": 0}, {"order": "the ground state's order (spins opposed in none of the Co–Co pairs at 3.06 Å, none at 4.33 Å and all at 19.95 Å)", "energy_meV_per_magnetic_atom": 0.7}, {"order": "spins opposed in 1/4 of the Co–Co pairs at 3.06 Å, half at 4.33 Å and none at 19.95 Å", "energy_meV_per_magnetic_atom": 50}, {"order": "spins opposed in half of the Co–Co pairs at 3.06 Å, all at 4.33 Å and all at 19.95 Å", "energy_meV_per_magnetic_atom": 64}, {"order": "spins opposed in all of the Co–Co pairs at 3.06 Å, none at 4.33 Å and all at 19.95 Å", "energy_meV_per_magnetic_atom": 122}]}, "ground_state": {"method": "r²SCAN", "program": "dft", "energy_above_hull_meV_per_atom": 7}, "notes_on_the_results": {"notes": ["By their coarse meshes of k-points, the list's energies can be several meV off.", "The magnetic order is undecided, since the lowest states are too close to rank with confidence. One of them has a net moment of 0.7 μB per formula unit, and the values are for another. Spins are parallel out to 19.62 Å, and opposed in all of the Co–Co pairs at 19.89 Å and in all at 20.13 Å. The spins form alternating (001) layers, 19.9 Å apart.", "This is the lowest state found from nine collinear starts. The list's distances and energies, per Co, are from rougher runs with fewer k-points, on the structure relaxed from parallel spins. With the two compared states relaxed and with the full k-points, this state lies 0.7 meV per Co below parallel spins. The list leaves out further states, from +67 up."]}}